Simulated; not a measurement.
{"formula": "K2NaSb", "space_group": "P6_3/mmc", "property": "band gap", "method": {"name": "HSE06, without phonons or spin–orbit coupling, but for the values that name the coupling", "program": "dft", "known_error": "In our tests on 150 semiconductors to which it gave 1 to 4 eV, HSE06 missed the measured gap by 0.3 eV on average, and was up to about 1 eV too narrow in ionic ones."}, "notes": ["The change that spin–orbit coupling makes to the gap is from HSE06 made self-consistent with it.", "In our tests on 16 gaps under 4 eV, HSE06 with the coupling was 0.2 eV narrower than measured on average, and it can be 1 eV narrower in an ionic crystal."], "values": {"band_gap_eV": 1.0, "gap_type": "direct", "valence_top_at": "Γ", "conduction_bottom_at": "Γ", "least_direct_gap_eV": 1.0, "band_gap_with_spin_orbit_eV": 0.82, "least_direct_gap_with_spin_orbit_eV": 0.82}, "structure": {"cell": {"a": 5.585, "c": 10.905}, "sites": [["K", "4f", "1/3", "2/3", 0.5856], ["Na", "2b", 0, 0, 0.25], ["Sb", "2c", "1/3", "2/3", 0.25]], "relaxed_in": "r²SCAN+rVV10", "starting_structure": "a calculated one, made by putting other elements into a structure from the Materials Project or the Crystallography Open Database and relaxing it with the learned potential PET-OMat"}, "ground_state": {"method": "r²SCAN+rVV10", "program": "dft", "energy_above_hull_meV_per_atom": 0, "band_gap_eV": 0.85, "band_gap_with_spin_orbit_eV": 0.7, "magnetic_order": "none"}, "run_times": {"this_property": ["HSE06 single point with band energies (8 atoms, 75 k-points, bands at 6 k-points): 19 s on 16 vCPUs (AMD EPYC).", "HSE06 single point (8 atoms, 18 k-points): 7 s on 16 vCPUs (AMD EPYC).", "HSE06+SOC single point (8 atoms, 18 k-points): 21 s on 16 vCPUs (AMD EPYC).", "Together these used 13 vCPU-minutes."]}}